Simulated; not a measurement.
{"formula": "CsYCdSe3", "space_group": "Cmcm", "property": "an insulator's quasiparticle gap, with spin–orbit coupling", "method": {"name": "G₀W₀ with spin–orbit coupling, starting from the crystal as relaxed in r²SCAN+rVV10", "program": "dft", "run_in": "G₀W₀ with spin–orbit coupling", "as_run": ["G₀W₀ from r²SCAN, by the DFT code, on the structure that r²SCAN+rVV10 relaxed in the DFT code, with the screening's full dependence on frequency and without phonons. Each band edge is then moved as spin–orbit coupling moves it in r²SCAN."], "by_quantity": ["band gap, least direct gap: G₀W₀ from r²SCAN, plus r²SCAN's shift by spin–orbit coupling"], "in_general": "One step of many-body perturbation theory corrects the band edges, usually r²SCAN's. With elements beyond Ni, each then moves as spin–orbit coupling moves it in r²SCAN. Excitons and phonons are left out. On 23 heavy-atom crystals it missed measured gaps by 0.2 eV on average and 0.9 at worst, mostly too wide. Beyond those, CsF's was 0.8 too narrow. Copper's filled d levels make gaps about 1 eV too narrow, probably partly because our basis is incomplete. The DFT code calculates the quasiparticle levels, and r²SCAN's with and without the coupling. Our own scripts extrapolate the first in plane waves and k-points, interpolate them onto the crystal's denser bands, and add the coupling's effect.", "caveats": ["No parameter was fitted to measurement, but r²SCAN is G₀W₀'s usual start here because it came nearest to measured gaps in tests, which may have included this crystal."]}, "notes": ["G₀W₀ from r²SCAN, by the DFT code, on the structure that r²SCAN+rVV10 relaxed in the DFT code, with the screening's full dependence on frequency and without phonons. Each band edge is then moved as spin–orbit coupling moves it in r²SCAN."], "structure": {"cell": {"a": 4.247, "b": 15.82, "c": 11.094}, "sites": [["Cs", "4c", 0, 0.2571, 0.25], ["Y", "4a", 0, 0, 0], ["Cd", "4c", 0, 0.5431, 0.25], ["Se", "4c", 0, 0.9407, 0.25], ["Se", "8f", 0, 0.379, 0.5444]], "relaxed_in": "r²SCAN+rVV10", "starting_structure": "a measured one from the Crystallography Open Database"}, "values": {"band_gap_by_G₀W₀_plus_r²SCAN's_shift_by_spin–orbit_coupling_in_eV": 3.64, "least_direct_gap_by_G₀W₀_plus_r²SCAN's_shift_by_spin–orbit_coupling_in_eV": 3.64, "excess_of_the_least_direct_gap_over_the_band_gap_by_G₀W₀_plus_r²SCAN's_shift_by_spin–orbit_coupling_in_eV": 0}, "notes_on_the_results": {"notes": ["Band gap in G₀W₀, with spin–orbit coupling: 3.64 eV, direct, at Γ.", "Without the coupling the band gap is 3.74 eV, direct, at Γ. In r²SCAN+rVV10 the conduction-band bottom lies elsewhere, at the zone-boundary point k = (0, 1, 0). G₀W₀ puts the band there 0.14 eV above its own bottom. Here k is in the reciprocal axes of the conventional cell. The steps and the error that follow are of that gap.", "In r²SCAN without rVV10, G₀W₀'s two edge states lie 2.72 eV apart. With bare exact exchange in place of r²SCAN's exchange and correlation they would lie 8.9 eV apart, so screening takes back 5.2 eV. The quasiparticles' weights Z are 0.78 at the top and 0.81 at the bottom.", "Convergence: 20 k-points, with the screening and the empty bands cut off at 100 eV, give an unconverged 3.57 eV. Extrapolating the mesh, from 10 and 20 points, changes that by +0.02 eV. Extrapolating the basis, by runs with harder PAW files and cutoffs of up to 260 eV on a coarser mesh, and by a remainder that is fitted to higher cutoffs in small cells, changes it by +0.16 eV. The numerical error is about ±0.06 eV, mostly from the basis."], "on_the_method": {"caveats": ["The numerical error is about ±0.06 eV, mostly from the basis."], "uncertainty_of_the_calculation": {"band gap": "0.06 eV"}}}, "run_times": {"this_calculation": ["G₀W₀@r²SCAN quasiparticle energies with their ground state, 3 runs (12 atoms): from 46 s (4 k-points, 934 bands, 100 eV screening cutoff) to 98 s (4 k-points, 998 bands, 105 eV screening cutoff) on 4 vCPUs (AMD EPYC), summing to 4.0 min.", "G₀W₀@r²SCAN quasiparticle energies with their ground state, 2 runs (12 atoms): 42 s (4 k-points, 1,882 bands, 165 eV screening cutoff) and 50 s (20 k-points, 934 bands, 100 eV screening cutoff) on 16 vCPUs (AMD EPYC).", "G₀W₀@r²SCAN quasiparticle energies with their ground state (12 atoms, 4 k-points, 3,636 bands, 260 eV screening cutoff): 2.4 min on 60 vCPUs (AMD EPYC).", "r²SCAN+rVV10 single point with band energies (12 atoms, 24 k-points, bands at 8 k-points): 13 s on 4 vCPUs (AMD EPYC).", "r²SCAN single point, 2 runs (12 atoms): 15 s (24 k-points) and 19 s (120 k-points) on 4 vCPUs (AMD EPYC).", "r²SCAN single point with band energies (12 atoms, 24 k-points, bands at 49 k-points): 9 s on 16 vCPUs (Intel Xeon).", "r²SCAN single point with band energies (12 atoms, 24 k-points, bands at 8 k-points): 12 s on 4 vCPUs (AMD EPYC).", "r²SCAN+SOC single point with band energies (12 atoms, 24 k-points, with a search for the band edges over many further k-points): 56 s on 16 vCPUs (AMD EPYC).", "Together these used 3.5 vCPU-hours."]}}